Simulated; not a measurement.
{"formula": "KNbO3", "space_group": "Pm-3m", "property": "relaxed structure and ground state", "method": {"name": "optB86b-vdW", "program": "VASP 6.6.1", "in_general": "The crystal is relaxed with density functional theory in VASP, a plane-wave PAW code, using optB86b-vdW, a nonlocal van der Waals functional, with spin. DFT starts from a learned potential's guess (PET-MAD or PET-OMat) where that lies near the starting structure, and from the starting structure too where the guess goes far. A few collinear magnetic orders are tried wherever a moment survives, and the relaxation keeps the starting symmetry unless such an order lowers it. All this is at 0 K, for perfectly ordered crystals, without zero-point energy, spin–orbit coupling or a Hubbard U. VASP gives the energies, forces and stresses, and our own optimiser moves the atoms and the cell, with the stress corrected for the finite cutoff."}, "structure": {"cell": {"a": 4.004}, "sites": [["K", "1a", 0, 0, 0], ["Nb", "1b", 0.5, 0.5, 0.5], ["O", "3c", 0, 0.5, 0.5]], "relaxed_in": "optB86b-vdW", "starting_structure": "a calculated one from the Materials Project", "before_relaxation": {"space_group": "Pm-3m", "cell": {"a": 4.09}, "sites": [["K", "1a", 0, 0, 0], ["Nb", "1b", 0.5, 0.5, 0.5], ["O", "3c", 0, 0.5, 0.5]]}}, "values": {"volume_Å3_per_atom": 12.84, "density_g_per_cm3": 4.66, "formation_energy_eV_per_atom": -2.728, "band_gap_eV": 1.55, "least_direct_gap_eV": 2.21, "magnetic_order": "none"}, "measured": ["Measured at an unlisted temperature, in space group Amm2: a = 3.971 Å, b = 5.697 Å and c = 5.720 Å (Katz and Megaw, Acta Crystallographica, 1967; COD 2310011). The relaxed volume is 0.8% smaller. The relaxed crystal is more symmetric than the measured one: its cell's shape differs by strains of up to 1.1%, and its atoms are displaced by up to 0.12 Å."], "notes_on_the_results": {"notes": ["Relaxed KNbO₃: space group Pm-3m, 5 atoms in the primitive cell, 12.84 Å³ per atom, 4.66 g/cm³", "Neighbours: K has 12 O at 2.83 Å [KO₁₂ cuboctahedron]. Nb has 6 O at 2.00 Å [NbO₆ octahedron]. O has 2 Nb at 2.00 Å (180° apart) and 4 K at 2.83 Å. The shortest K–Nb distance is 3.47 Å.", "Formation energy: −2.728 eV per atom, from bcc K (space group Im-3m), bcc Nb (space group Im-3m) and O₂ molecules.", "Magnetism: no moments survive from a start with parallel spins.", "Band gap (optB86b-vdW): 1.55 eV, indirect, from R to Γ. The least direct gap is 2.21 eV, at Γ."]}, "run_times": {"this_calculation": ["The learned potential PET-MAD, first guess at the structure, which DFT may not use (5 atoms): 11 s on 4 vCPUs (AMD EPYC).", "VASP, optB86b-vdW single point, 2 runs (5 atoms): 22 s (5×5×5 k-mesh, spin-polarised, light settings) and 27 s (500 k-points) on 16 vCPUs (Intel Xeon).", "The learned potential PET-OMat, finite-difference Hessian to precondition DFT's relaxation (5 atoms): 10 s on 4 vCPUs (AMD EPYC).", "VASP, optB86b-vdW relaxation (5 atoms, 5×5×5 k-mesh, 3 steps): 29 s on 16 vCPUs (Intel Xeon).", "VASP, optB86b-vdW single point with band energies (5 atoms, 128 k-points, bands at 49 k-points): 35 s on 16 vCPUs (AMD EPYC).", "Together these used 32 vCPU-minutes."]}}